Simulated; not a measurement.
{"formula": "MgO", "space_group": "Fm-3m", "property": "point defect", "of": {"defect": "F on O's site"}, "method": {"name": "HSE06 supercell at one k-point, with the atoms relaxed from where r²SCAN left them after a search in PBEsol, and corrected for its size, with r²SCAN's changes of energy in a larger supercell of 160 atoms", "program": "VASP 6.6.1, with our DFT code for the band gap and the permittivities, and pydefect 0.10.1 for the correction", "known_error": "Twenty donors' levels were 0.13 eV from measured ones on average, but the eight deeper than 0.1 eV were 0.3 off and the worst 1.2; those tests had no larger supercell and no relaxation in the hybrid."}, "notes": ["Charges from +1 to −1 were calculated, in a supercell of 78 atoms whose images lie 9.9 Å apart. There, at one mean-value k-point, away from Γ, VASP relaxed seven defect structures with PBEsol, and then, with r²SCAN, the best at each charge that the defect held. A relaxation stops, often at its first step in the second functional, once it is predicted to gain under 4 meV more in the first or 8 meV in the second, and that gain is counted. One that runs out of steps may have up to 50 meV left. The size correction (after Kumagai and Oba) uses a static permittivity of 9.8.", "Only the nearest neighbours are listed, so longer bonds may be left out.", "The remaining notes are on the crystal's structure and ground state.", "The gap in r²SCAN is typically 20 to 30% too narrow, by our tests."], "caution": "Some of these results are doubtful; see the notes after them.", "values": {"host_band_gap_eV": 6.54, "stable_charges": [1, 0], "further_charges_may_be_stable": true, "transition_levels": [{"charges": "+1/0", "above_valence_band_eV": null, "below_conduction_band_eV": null}]}, "structure": {"cell": {"a": 4.204}, "sites": [["Mg", "4a", 0, 0, 0], ["O", "4b", 0.5, 0.5, 0.5]], "relaxed_in": "r²SCAN", "starting_structure": "a measured one from the Crystallography Open Database"}, "ground_state": {"method": "r²SCAN", "program": "our DFT code", "energy_above_hull_meV_per_atom": 0, "magnetic_order": "none"}, "notes_on_the_results": {"notes": ["VASP then relaxed the perfect cell and two of the defect's structures in HSE06, on the same lattice. The perfect cell's atoms hardly moved. The valence-band top is the perfect cell's highest level, moved by r²SCAN's step from its k-point to the true top, and the gap of 6.5 eV is HSE06's by our DFT code.", "With r²SCAN, VASP also relaxed the states that are stable or nearly so in a larger supercell, of 160 atoms whose images lie 12.6 Å apart, and corrected them likewise. That changed their energies by +0.02 eV at +1. HSE06 wasn't run in that cell, and its energies at those charges are given the same changes.", "As the Fermi level rises through the gap, the defect's charge goes from +1 to 0. (+1/0) isn't settled: at a charge of 0, the search for a trapped electron found only one that has at most a quarter of its orbital on any one atom, and whose depth this method can't give. It isn't known whether the defect can turn negative.", "Counting from the valence-band top, the study from r²SCAN's energies, in the same gap, has (+1/0) not settled.", "At a charge of +1, it has 6 Mg at 2.21 Å, where O had 6 Mg at 2.10 Å.", "In HSE06 some of the charge is in a band at a charge of 0, so that state is left out.", "The defect's own relaxation in HSE06 gained 0.00 eV at +1.", "These further numbers aren't settled. A state at a charge of 0 isn't counted, since some of the charge is in a band. If it is counted, then by HSE06's own states, at +1 and 0, (+1/0) lies 0.12 eV inside the conduction band. The energy of an electron in a wide orbital depends on the cell. At its one k-point, the perfect crystal's lowest empty level lies 0.70 eV above the conduction-band bottom, and the electron gains up to 0.18 eV by exchange with itself.", "HSE06 often makes so wide a gap too narrow, by a few tenths of an eV or, in the widest, by over 2 eV, so levels may lie further from one edge or both than is given, and one just inside the true gap may be missed.", "The remaining notes are on the crystal's structure and ground state.", "Learned potentials relaxed some other structures of this formula and put them higher, and DFT didn't calculate them, so one may still be lower."]}, "run_times": {"this_property": ["Our DFT code, r²SCAN single point (2 atoms, 8×8×8 k-mesh): 4 s on 4 vCPUs (Intel Xeon).", "Our DFT code, HSE06 single point (2 atoms, 7×7×7 k-mesh): 2 s on 16 vCPUs (Intel Xeon).", "Our DFT code, r²SCAN single point with band energies (2 atoms, 10×10×10 k-mesh, bands at 4 k-points): 6 s on 4 vCPUs (Intel Xeon).", "Our DFT code, r²SCAN DFPT Γ-point phonons, permittivity and Born charges with their ground state (2 atoms, 8×8×8 k-mesh, 8×8×8 k-mesh for the density and further k-points of its own for the field's response): 7 s on 4 vCPUs (Intel Xeon).", "pydefect, finite-size charge corrections, 11 runs: 2 to 3 s each on 4 vCPUs, summing to 23 s.", "Its runs, timed or not, include those on the perfect crystal, and the semilocal search for the defect's structures."]}}